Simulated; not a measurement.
{"formula": "Ba2Ag2Zn15", "space_group": "R-3m", "property": "Bader charges", "method": {"name": "r²SCAN, with Bader's analysis of the density", "program": "our DFT code", "known_error": "In our tests on over 100 crystals, our DFT code's and VASP's mean charges of an element differed by 0.01 e in the median, and by about 0.3 e at most, in perchlorates, where our DFT code's match a calculation with all the electrons."}, "notes": ["Sites are numbered by element in the order of the structure's list, and are given only where an element's atoms differ by 0.05 e or more.", "A Bader charge is not an oxidation state: in a salt it's usually smaller, and in an alloy it also counts how the atoms share the space.", "Our own script averages the atoms' charges, and gives any maximum of the density on a bond between two like atoms of a non-metal or metalloid to those atoms.", "Electrons between the atoms, as in an electride, count as an atom's unless the density has a maximum there."], "values": {"mean_charges_e": {"Ba": 1.13, "Ag": -0.31, "Zn": -0.11}, "charges_of_unlike_sites_e": {"Zn1": -0.05, "Zn2": -0.1, "Zn3": -0.15}, "mean_basin_volumes_Å3": {"Ba": 24.9, "Ag": 19.0, "Zn": 16.7}}, "structure": {"cell": {"a": 9.333, "c": 13.443}, "sites": [["Ba", "6c", 0, 0, 0.3448], ["Ag", "6c", 0, 0, 0.1051], ["Zn", "9d", 0.5, 0, 0.5], ["Zn", "18f", 0.2837, 0, 0], ["Zn", "18h", 0.165, 0.835, 0.1747]], "relaxed_in": "r²SCAN", "starting_structure": "a calculated one from the Alexandria database"}, "ground_state": {"method": "r²SCAN", "program": "our DFT code", "energy_above_hull_meV_per_atom": 72, "magnetic_order": "none"}, "run_times": {"this_property": ["Our DFT code, r²SCAN single point with Bader charges (19 atoms, 7×7×7 k-mesh): 45 s on 16 vCPUs (Intel Xeon)."]}}